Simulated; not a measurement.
{"formula": "Mg2AgAu5", "space_group": "I4/mmm", "property": "orbital make-up of the electronic states", "method": {"name": "r²SCAN, with Löwdin's projections of the states", "program": "our DFT code", "known_error": "In our tests on 61 crystals, our DFT code and VASP agreed within 0.05 eV on a centre and 1 point on a share nine times in ten, but another choice of orbitals often changes a share by 10 to 60% of itself, and typically moves a centre by 0.1 eV, or by 0.3 for an early metal's d and 0.7 for a metal's p."}, "notes": ["Our DFT code projects the states on free atoms' orbitals, made orthogonal by Löwdin's method, and our own script averages over energy, so counts and shares are approximate.", "A shell's centre is the mean energy of the middle 80% of its filled states, over all its element's atoms, and its marks are the means around their 10% and 90% points. Its count includes its share of the bonds, so a formally empty shell has one too.", "Energies are from the Fermi level, and states are counted down to −12 eV. A shell may have gaps between its marks, so its centre is a mean and needn't be a level. Weight in a distant band can pull a mark far out, and the centre too.", "Densities of states are of both spins, and are converged to about 5%, except beside narrow peaks and in dips. Those at the Fermi level are averaged over about 0.1 eV, so beside a steep edge they take in its tail.", "These states are calculated without spin–orbit coupling, which would split Au 5d."], "caution": "Some of these results are doubtful; see the notes after them.", "values": {"filled_shells": {"Ag 4d": {"electrons_per_atom": 9.9, "centre_eV": -5.11, "lower_mark_eV": -6.5, "upper_mark_eV": -3.5}, "Au 5d": {"electrons_per_atom": 9.8, "centre_eV": -4.81, "lower_mark_eV": -6.5, "upper_mark_eV": -3.1}}, "states_at_the_fermi_level_per_eV_per_atom": 0.28, "mean_states_per_eV_per_atom_in_ranges_from_the_fermi_level": {"−1.5 to 0 eV": 0.25, "−0.3 to 0 eV": 0.32, "0 to 0.3 eV": 0.25, "0 to 1.5 eV": 0.26}, "shares_at_the_fermi_level_percent": {"Au 5d": 18, "Ag 4d": 2, "the rest": 80}, "states_at_the_fermi_level_per_eV_per_atom_of_its_element": {"Ag 4d": 0.048, "Au 5d": 0.082}}, "structure": {"cell": {"a": 5.865, "c": 8.038}, "sites": [["Mg", "4c", 0, 0.5, 0], ["Ag", "2a", 0, 0, 0], ["Au", "2b", 0, 0, 0.5], ["Au", "8f", 0.25, 0.25, 0.25]], "relaxed_in": "r²SCAN", "starting_structure": "a calculated one from the Alexandria database"}, "ground_state": {"method": "r²SCAN", "program": "our DFT code", "energy_above_hull_meV_per_atom": 21, "magnetic_order": "none"}, "notes_on_the_results": {"notes": ["Within 1.5 eV of the Fermi level the density of states, per eV and atom and averaged over about 0.1 eV, is highest (0.33) at −0.50 eV. Within 1.5 eV of the Fermi level it is lowest (0.13) at −1.15 eV.", "The rest of the states lies in shells that aren't named, such as most elements' outer s, or in no orbital, as between the atoms. At the Fermi level it is so large that the named shells are a poor description. Most metals' empty p shells aren't projected on, so their neighbours' counts and shares take in part of that weight.", "The remaining notes are on the crystal's structure and ground state.", "The crystal's relaxation began in space group Fmmm with 8 atoms in the primitive cell, and ended within 0.03 Å of the higher symmetry of space group I4/mmm."]}, "run_times": {"this_property": ["Our DFT code, r²SCAN single point with density of states (8 atoms, 9×9×9 k-mesh, 16×16×16 k-mesh for the density of states): 21 s on 16 vCPUs (AMD EPYC)."]}}